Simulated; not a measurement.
{"formula": "IrPSe", "space_group": "Pmn2_1", "property": "band gap", "method": {"name": "HSE06, without phonons or spin–orbit coupling, but for the values that name the coupling", "program": "our DFT code", "known_error": "In our tests on nine compounds of Pd, Pt or Ir without moments, none an oxide, fluoride or chloride, HSE06 missed the measured gap by 0.3 eV on average, either way."}, "notes": ["In our tests on eight semiconductors of Ru or Ir, HSE06's gaps were 0.3 eV wider than measured on average, and r²SCAN's were the nearer in six.", "HSE06's band edges were sought on its k-mesh, at points where the ground state's bands lie at or near their edges, and where its own levels pointed to a narrower gap. So a place that symmetry doesn't fix is usually taken from those bands, and is only rough.", "The change that spin–orbit coupling makes to the gap is from HSE06 made self-consistent with it.", "Coordinates of k are in the reciprocal axes of the conventional cell."], "caution": "The crystal's structure or ground state is in some doubt; see the notes after the results.", "structure": {"cell": {"a": 3.687, "b": 4.769, "c": 5.824}, "sites": [["Ir", "2a", 0, 0.2242, 0], ["P", "2a", 0, 0.0421, 0.3725], ["Se", "2a", 0, 0.4426, 0.6112]], "relaxed_in": "r²SCAN", "starting_structure": "a calculated one from the Alexandria database"}, "values": {"band_gap_eV": 1.56, "gap_type": "indirect", "valence_top_at": "near k = (0, 0.41, 0)", "conduction_bottom_at": "zone-boundary point k = (0.5, 0, 0.5)", "least_direct_gap_eV": 2.18, "least_direct_gap_at": "near k = (0.12, 0.5, 0)", "band_gap_with_spin_orbit_eV": 1.45, "least_direct_gap_with_spin_orbit_eV": 2.03}, "ground_state": {"method": "r²SCAN", "program": "our DFT code", "energy_above_hull_meV_per_atom": 48, "band_gap_eV": 1.02, "band_gap_with_spin_orbit_eV": 0.93, "magnetic_order": "none"}, "repeats": [{"of": "relaxation and ground state", "report": ["VASP relaxed IrPSe again in r²SCAN, from our DFT code's structure but with its own starting spins, with VASP's own PAW files and energies of the elements. Our DFT code's values are in brackets.", "It has space group Pmn2_1, with a = 3.686 Å (3.687 Å), b = 4.766 Å (4.769 Å), c = 5.823 Å (5.824 Å), and no atom shifted by more than 0.001 Å within the cell.", "Formation energy: −0.712 eV per atom (−0.711).", "Volume: 17.05 Å³ per atom (17.07).", "Gap in HSE06: 1.55 eV (1.56).", "Gap in r²SCAN: 1.03 eV (1.02).", "For the gap, VASP ran HSE06 on a coarse k-mesh. Its gap is corrected by the change in our DFT code's from that mesh to the ground state's, which is under 0.01 eV."], "run_times": {"this_calculation": ["The learned potential PET-OMat, finite-difference Hessian to precondition DFT's relaxation (6 atoms): 13 s on 4 vCPUs (AMD EPYC).", "Our DFT code, HSE06 single point with band energies (6 atoms, 36 k-points, bands at 3 k-points): 15 s on 16 vCPUs (Intel Xeon)."]}}], "notes_on_the_results": {"notes": ["The remaining notes are on the crystal's structure and ground state.", "The crystal lies 48 meV per atom above another structure of this formula, one from our own calculations in space group Pca2_1."]}, "run_times": {"this_property": ["Our DFT code, HSE06 single point with band energies, 2 runs (6 atoms): 16 s (54 k-points, bands at 3 k-points) and 23 s (180 k-points, bands at 6 k-points) on 16 vCPUs.", "Our DFT code, HSE06+SOC single point with band energies (6 atoms, 54 k-points, bands at 3 k-points): 69 s on 16 vCPUs (Intel Xeon).", "Together these used 29 vCPU-minutes."]}}